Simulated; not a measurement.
{"series": "Zr(MeCp)2* → Zr(MeCp)* + (MeCp)* (MeCp is methylcyclopentadienyl, C6H7), on the clean faces of conductors", "what_changes": "the face", "about": "These values are gathered from the members' own records, and the series may have further members that aren't given here. A pair of members is compared in the methods that have both. The methods disagree on it if two put it in opposite orders, each by more than any stated margin, and it's otherwise too close to tell if one is within that margin. Signs are counted likewise. A percentage is null where the mean size is within the margin. Agreement between methods doesn't show that they're right.", "quantities": [{"quantity": "the reaction's energy, in eV", "methods_and_checks": ["Plane-wave PAW DFT. rev-vdW-DF2 made the structures and vibrations, from starts that learned potentials proposed, and r²SCAN+rVV10, optB88-vdW and RPBE are single points on those structures. optB88-vdW is close kin to rev-vdW-DF2, so their agreement shows little, and RPBE has no dispersion, so it binds large fragments too weakly. A star marks what is adsorbed. Each fragment is alone in its cell on a clean face, where a film that grows is crowded and rough. Energies are electronic, with no zero-point energy unless they say so. Against 9 binding energies of H, O and small molecules on Ru, Rh and Ir, derived from measurements, the mean absolute error was 0.33 eV (29% of the mean size) in rev-vdW-DF2, 0.49 (43%) in r²SCAN+rVV10, 0.33 (29%) in optB88-vdW and 0.29 (25%) in RPBE. In rev-vdW-DF2, all of them were too strong. RPBE's error is mostly that of NH₃ and two alkanes, which it binds too weakly or not at all. In rev-vdW-DF2, 7 differences between them of over 0.2 eV (0.61 on average) were 25% off, and 100% had the right sign. So rev-vdW-DF2 missed our pass mark (0.2 eV and 25%, with differences under 50% off and 85% right in sign). Trends between faces are barely tested. No measured case had a halogen, a precursor or a large ligand, or was on Mo or a compound. In all 26 whole reactions that were checked against tabulated enthalpies (of metal halides, carbonyls and RuO₄), all four methods put the way from the gaseous precursor to the film too far uphill, by a mean 1.6 to 1.9 eV a molecule (47% to 57% of the mean size). Their spread doesn't show this error, and how it's shared among the steps is unknown."], "members": [{"member": "D0₂₃-ZrAl₃(110)", "rev-vdW-DF2": -0.42, "r²SCAN+rVV10": -0.39, "optB88-vdW": -0.45, "RPBE": -0.77}, {"member": "ZrSi₂(021)", "rev-vdW-DF2": -0.33, "r²SCAN+rVV10": -0.33, "optB88-vdW": -0.28, "RPBE": -0.3}], "agreement": {"margin": 0.05, "all methods but RPBE": {"on_each_member's_sign": {"agree": 2, "disagree": 0}, "on_each_pair's_order": {"agree": 1, "disagree": 0}}, "all methods": {"on_each_member's_sign": {"agree": 2, "disagree": 0}, "on_each_pair's_order": {"agree": 1, "disagree": 0}}, "r²SCAN+rVV10 against rev-vdW-DF2": {"on_each_member's_sign": {"agree": 2, "disagree": 0}, "on_each_pair's_order": {"agree": 1, "disagree": 0}, "mean_difference": 0.015, "mean_absolute_difference_as_percent_of_the_mean_size": 4.0, "mean_absolute_difference_in_changes_between_members_as_percent_of_their_mean_size": 33.3}, "optB88-vdW against rev-vdW-DF2": {"on_each_member's_sign": {"agree": 2, "disagree": 0}, "on_each_pair's_order": {"agree": 1, "disagree": 0}, "mean_difference": 0.01, "mean_absolute_difference_as_percent_of_the_mean_size": 10.7, "mean_absolute_difference_in_changes_between_members_as_percent_of_their_mean_size": 88.9}, "RPBE against rev-vdW-DF2": {"on_each_member's_sign": {"agree": 2, "disagree": 0}, "on_each_pair's_order": {"agree": 1, "disagree": 0}, "mean_difference": -0.16, "mean_absolute_difference_as_percent_of_the_mean_size": 50.7, "mean_absolute_difference_in_changes_between_members_as_percent_of_their_mean_size": 422.2}}}, {"quantity": "the barrier, as the rise from the reactants to the highest of them, the top and the products, in eV", "methods_and_checks": ["Plane-wave PAW DFT. rev-vdW-DF2 made the structures and vibrations, from starts that learned potentials proposed, and r²SCAN+rVV10, optB88-vdW and RPBE are single points on those structures. optB88-vdW is close kin to rev-vdW-DF2, so their agreement shows little, and RPBE has no dispersion, so it binds large fragments too weakly. A star marks what is adsorbed. Each fragment is alone in its cell on a clean face, where a film that grows is crowded and rough. Energies are electronic, with no zero-point energy unless they say so. Against 15 barriers of small molecules on Ru, Rh, Ir and NiAl, derived from measurements (three are those of functionals that match molecular beams, one of them RPBE), the mean absolute error was 0.41 eV (46% of the mean size) in rev-vdW-DF2, 0.50 (55%) in r²SCAN+rVV10, 0.35 (39%) in optB88-vdW and 0.16 (18%) in RPBE. On average rev-vdW-DF2 put the 7 from the gas 0.56 eV (77%) too low, the 5 splittings on the surface 0.29 eV (31%) too low and the 3 recombinations 0.28 eV (22%) too high. In rev-vdW-DF2, 29 differences between them of over 0.2 eV (0.87 on average) were 58% off, and 86% had the right sign. So rev-vdW-DF2 missed our pass mark (0.2 eV and 25%, with differences under 50% off and 85% right in sign). RPBE met it. Trends between faces are barely tested. No measured case had a halogen, a precursor or a large ligand, or was on Mo or a silicide. In all 26 whole reactions that were checked against tabulated enthalpies (of metal halides, carbonyls and RuO₄), all four methods put the way from the gaseous precursor to the film too far uphill, by a mean 1.6 to 1.9 eV a molecule (47% to 57% of the mean size). Their spread doesn't show this error, and how it's shared among the steps is unknown."], "members": [{"member": "D0₂₃-ZrAl₃(110)", "r²SCAN+rVV10": 0.82, "optB88-vdW": 0.73, "RPBE": 0.6}, {"member": "ZrSi₂(021)", "note": "The reactants are still whole on both sides of this saddle, so it only changes how they're bound.", "rev-vdW-DF2": 1.17, "r²SCAN+rVV10": 1.22, "optB88-vdW": 1.14, "RPBE": 1.18}]}]}